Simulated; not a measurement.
{"property": "XPS core-level shifts at a defect", "host": "monoclinic HfO₂", "formula": "HfO2", "space_group": "P2_1/c", "defect": "S on a site of O next to an interstitial H", "symbol": "S_O–H_i(+1)", "charge": 1, "series": ["Core-level shifts of S in monoclinic HfO₂", "Core-level shifts of the host's atoms around a guest on a site of O next to an interstitial H in monoclinic HfO₂"], "method": "Every value is calculated by DFT, and not measured, in the plane-wave PAW program VASP 6.6.1. The cell has 144 sites, on a lattice from r²SCAN in our DFT code, with one mean-value k-point, a cutoff of 410 eV and the PAW files H, Hf_sv_GW, O and S_GW. The start is the lowest state of this charge in an earlier search of many sites, shapes and spins, in r²SCAN and HSE06. Its relaxation is in the meta-GGA r²SCAN, as a closed shell. That state's bonds, charges and core levels are used to choose at most three atoms, within 5.5 Å of the defect. On that structure, r²SCAN, the screened hybrid HSE06 and the GGA PBEsol give each one's binding energy as the difference of two total energies (ΔSCF), without and with a whole core hole. Its electron leaves the cell, the valence electrons relax, and the atoms and the other core electrons are held. The hole has no spin, and there is no spin–orbit coupling. Such an energy holds a constant of the PAW file, so only its shift is given, from a reference in the same supercell. Our own code aligns each cell with the perfect one by its far atoms' core levels, and takes out the potential of a charged defect's images, as Kumagai and Oba's point charges (Phys. Rev. B 89, 195205) in the crystal's calculated static permittivity. Bader charges are from critic2, with the smooth valence density summed in the whole density's basins, so they can differ from all-electron ones. The warm-ups start from neutral atoms' density, which in a charged cell draws a harmless warning from VASP's mixer (BRMIX).", "definitions": "A positive shift is to a higher binding energy. It's that between two peaks of one sample, with one Fermi level, in the limit of few defects. A defect that moves the Fermi level also moves all the peaks together, which isn't counted. A charged defect's own potential is counted, with no screening by free carriers or by a nearby defect of the other sign. The initial-state part is from the Kohn–Sham core level in the ground state, and the screening part is the rest, which is negative where the electrons screen the hole better than at the reference. The final state is the one that an SCF with a closed shell reached, and there are no satellites, widths or intensities. Few atoms lie beside a dilute defect, so a shift doesn't show that its peak could be seen. A small v is a vacancy.", "lab_check": "This method missed its lab check, whose mark was a mean miss of 25%. On 36 shifts of a host's atom with one or two known bonds changed, r²SCAN's mean miss was 0.63 eV, or 56% of the measured shifts' mean size (59% in HSE06 and 52% in PBEsol). Of the 34 that were measured at 0.3 eV or more, it gave 33 the right sign and 1 almost no shift, but it gave the smaller shift of Si–H in silicon the wrong sign. All are lines of O, C, Si, Ge or As, so no metal's line was checked, and none was measured at a lone defect in a bulk crystal. They are of the same bond at a surface, at an interface or in a film, where its strain, screening and charge differ. Our shift was too large in 13 of the 14 where our defect was charged (mostly O–H), and too small in 15 of the 22 where it was neutral. On 6 shifts between two forms of a guest, mostly in heavily doped or implanted samples, r²SCAN's mean miss was 2.55 eV (89%), with every sign right. Most of that miss is from two shifts in SiO₂ between forms of opposite charge, which it made about 2.5 times too large.", "known_error": "In our tests in r²SCAN, a cell about twice as large moved 35 shifts at 16 charged defects by a mean 0.02 eV (1.5% of their mean size) and at most 0.08, and 12 shifts at 6 neutral ones by a mean 0.04 eV (6%) and at most 0.15, at a deep defect in silicon. A cutoff of 600 eV with harder PAW files for the light elements moved 20 shifts by a mean 0.01 eV (0.7%). Like atoms' core levels in the perfect cells differ by up to 0.04 eV, and mostly by under 0.01, so a shift of under 0.1 eV means little. Searching 61 defects again, with three times the random moves, found a lower state at 7 of their 183 stable charges (4%).", "notes": ["A list of an atom's neighbours stops at twelve or fourteen, and may skip mere contacts, so more atoms can lie within its range of lengths.", "H has no core level.", "In our tests on a few gas molecules, the frozen core of this PAW file for S made S 2p shifts about 6% larger than all-electron ΔSCF's in PySCF.", "In our tests on a few gas molecules, this PAW file for Hf, with its frozen core, made Hf 4f shifts from the HfO₂ molecule's line about 0.3 eV (19%) larger than all-electron ΔSCF's in PySCF."], "lines": [{"line": "S 2p", "atom": "S1", "which": "the defect's own S", "neighbours_in_r²SCAN": "5 Hf at 2.37 to 3.20 Å and 8 O at 2.67 to 3.02 Å", "Bader_charge_in_r²SCAN_e": -1.11, "against": "the line of S_O(0) in the same crystal", "shift_eV": {"r²SCAN": 0.31, "HSE06": 0.32, "PBEsol": 0.3}, "agreement_between_methods": "The three methods agree on the sign. They span 0.02 eV, or 6% of their mean size.", "parts_in_r²SCAN_eV": {"initial_state": 0.32, "screening": -0.01}, "alignment_and_images_included_in_r²SCAN_eV": 0.2, "reference_sites_in_r²SCAN": [{"neighbours": "5 Hf at 2.37 to 3.18 Å and 8 O at 2.68 to 3.00 Å", "Bader_charge_e": -1.11}], "shift_in_r²SCAN_in_a_cell_of_288_sites_eV": 0.3}, {"line": "Hf 4f", "atom": "Hf10", "which": "the Hf whose bonds the defect changes most, or one of several such, which is on or near a site of its own, 2.6 Å from the nearest part of the defect", "neighbours_in_r²SCAN": "6 O at 2.04 to 2.27 Å and 1 S at 2.57 Å", "Bader_charge_in_r²SCAN_e": 2.59, "against": "the line of Hf in the perfect crystal", "shift_eV": {"r²SCAN": 0.16, "HSE06": 0.17, "PBEsol": 0.15}, "agreement_between_methods": "The three methods agree on the sign. They span 0.02 eV, or 13% of their mean size.", "parts_in_r²SCAN_eV": {"initial_state": 0.31, "screening": -0.15}, "alignment_and_images_included_in_r²SCAN_eV": 0.27, "reference_sites_in_r²SCAN": [{"neighbours": "7 O at 2.04 to 2.25 Å", "Bader_charge_e": 2.65}], "shift_in_r²SCAN_in_a_cell_of_288_sites_eV": 0.16}, {"line": "O 1s", "atom": "O3", "which": "an O that is bonded to H, and is on or near a site of its own, 1.0 Å from the nearest part of the defect", "neighbours_in_r²SCAN": "1 H at 0.98 Å, 3 Hf at 2.22 to 2.27 Å, 2 O at 2.53 to 2.66 Å and 1 S at 2.67 Å", "Bader_charge_in_r²SCAN_e": -1.34, "against": "the line of O on the same kind of site in the perfect crystal", "shift_eV": {"r²SCAN": 2.15, "HSE06": 2.19, "PBEsol": 1.99}, "shift_from_the_mean_line_of_all_its_sites_eV": {"r²SCAN": 1.91, "HSE06": 1.93, "PBEsol": 1.76}, "agreement_between_methods": "The three methods agree on the sign. They span 0.20 eV, or 9% of their mean size.", "parts_in_r²SCAN_eV": {"initial_state": 1.58, "screening": 0.57}, "alignment_and_images_included_in_r²SCAN_eV": 0.28, "reference_sites_in_r²SCAN": [{"share": 0.5, "neighbours": "4 Hf at 2.14 to 2.25 Å", "Bader_charge_e": -1.35, "shift_from_the_mean_eV": 0.24}, {"is_this_atom's": true, "share": 0.5, "neighbours": "3 Hf at 2.04 to 2.14 Å", "Bader_charge_e": -1.29, "shift_from_the_mean_eV": -0.24}], "shift_in_r²SCAN_in_a_cell_of_288_sites_eV": 2.13}], "structure_in_r²SCAN": {"shape": "One S lies 0.77 Å from a 3-fold site of O, with 4 Hf at 2.37 to 3.01 Å and 8 O at 2.67 to 3.02 Å. One H lies between the sites, with 1 O at 0.98 Å. Those two atoms are 3.56 Å apart. The site of O that holds S is of kind 2 of 2, which has 3 Hf at 2.04 to 2.14 Å in the perfect crystal.", "largest_force_eV_per_Å": 0.02, "triplet_above_the_closed_shell_at_this_structure_and_k_point_eV": 4.24, "nearest_and_most_shifted_atoms": {"columns": "atom, x, y and z (Å from the defect's middle), Bader charge (e), and initial-state shift (eV; Hf 4f, O 1s and S 2p) from its own site in the perfect crystal, or for one of the defect's own atoms from its reference", "rows": ["S1 -0.677 1.640 0.118 -1.11 +0.32", "H2 0.677 -1.640 -0.118 +0.64 –", "O3 0.346 -0.822 0.301 -1.34 +1.58", "O4 -0.441 -3.111 -0.449 -1.31 +0.28", "O5 1.953 -2.729 1.236 -1.36 +0.25", "O6 2.343 -2.627 -1.374 -1.36 +0.20", "Hf7 1.587 1.007 -0.219 +2.54 +0.25", "Hf8 -1.735 3.793 0.338 +2.56 +0.12", "Hf9 -1.722 -1.619 0.230 +2.65 +0.52", "Hf10 -1.170 1.385 -2.389 +2.59 +0.31", "Hf11 0.882 -1.184 2.458 +2.65 +0.40", "Hf12 1.299 -4.220 -0.186 +2.64 +0.17", "O13 -2.716 2.604 -1.390 -1.35 +0.17", "O14 -1.017 3.201 2.362 -1.29 -0.03", "O15 -0.881 -2.185 2.129 -1.30 +0.24", "O16 -2.309 -0.194 -1.220 -1.34 +0.19", "O17 2.448 -0.040 1.434 -1.35 +0.44", "O18 2.977 -0.174 -1.215 -1.34 +0.33", "O19 2.396 2.545 -1.393 -1.34 +0.45", "O20 -3.199 -2.711 1.218 -1.34 +0.34", "O21 -2.744 5.216 1.478 -1.33 +0.39"]}, "references": {"S_O(0)": "One S lies 0.70 Å from a 3-fold site of O, with 4 Hf at 2.37 to 3.05 Å and 8 O at 2.68 to 3.00 Å. The site of O that holds S is of kind 2 of 2, which has 3 Hf at 2.04 to 2.14 Å in the perfect crystal."}, "primitive_cell_Å": ["5.1136 0.0000 -0.0068", "0.0000 5.1816 0.0000", "-0.8647 0.0000 5.2237"], "supercell_matrix": [[-1, 2, -1], [1, 2, 1], [2, -1, -1]], "nearest_image_Å": 12.4}, "run_times": ["r²SCAN relaxation in VASP, with core levels and a triplet's single point, 2 runs (144 to 145 atoms): 564 to 647 s each on 16 vCPUs (AMD EPYC).", "r²SCAN relaxation of the perfect cell in VASP, with core levels and Bader charges (144 atoms): 341 s on 16 vCPUs (AMD EPYC).", "r²SCAN single point in VASP, and its Bader charges in critic2, 3 runs (144 to 145 atoms): 214 to 348 s each on 16 vCPUs (AMD EPYC).", "r²SCAN single points without a core hole and with each, in VASP, from a semilocal warm-up, 4 runs (144 to 145 atoms): 305 to 953 s each on 16 vCPUs (AMD EPYC, Intel Xeon).", "HSE06 single point without a core hole, in VASP, from a semilocal warm-up, 3 runs (144 to 145 atoms): 1,096 to 1,598 s each on 16 vCPUs (Intel Xeon).", "HSE06 single point with a core hole, in VASP, from a semilocal warm-up, 7 runs (144 to 145 atoms): 1,228 to 1,667 s each on 16 vCPUs (AMD EPYC, Intel Xeon).", "PBEsol single points without a core hole and with each, in VASP, from a semilocal warm-up, 4 runs (144 to 145 atoms): 185 to 599 s each on 16 vCPUs (AMD EPYC).", "PBEsol single point without a core hole, in VASP, from a semilocal warm-up (144 atoms): 222 s on 16 vCPUs (AMD EPYC).", "r²SCAN relaxation in VASP, with core levels and a triplet's single point, 2 runs (288 to 289 atoms): 2,315 to 3,604 s each on 32 vCPUs (AMD EPYC).", "r²SCAN relaxation of the perfect cell in VASP, with core levels (288 atoms): 740 s on 32 vCPUs (AMD EPYC).", "r²SCAN single points without a core hole and with each, in VASP, from a semilocal warm-up, 4 runs (288 to 289 atoms): 765 to 1,926 s each on 32 vCPUs (AMD EPYC, Intel Xeon)."]}